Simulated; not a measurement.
{"formula": "Ca4Ti4GeSi3O20", "space_group": "P1", "property": "orbital make-up of the electronic states", "method": {"name": "r²SCAN, with Löwdin's projections of the states", "program": "our DFT code", "known_error": "In our tests on 61 crystals, our DFT code and VASP agreed within 0.05 eV on a centre and 1 point on a share nine times in ten, but another choice of orbitals often changes a share by 10 to 60% of itself, and typically moves a centre by 0.1 eV, or by 0.3 for an early metal's d and 0.7 for a metal's p."}, "notes": ["Our DFT code projects the states on free atoms' orbitals, made orthogonal by Löwdin's method, and our own script averages over energy, so counts and shares are approximate.", "A shell's centre is the mean energy of the middle 80% of its filled states, over all its element's atoms, and its marks are the means around their 10% and 90% points. Its count includes its share of the bonds, so a formally empty shell has one too.", "What a shell has below the lowest energy that is counted, as in the 2s bands of N, O and F, is left out, so its count can be short.", "Energies are from the valence-band top, and states are counted down to −12 eV, or −17 for Ge 4s. A shell may have gaps between its marks, so its centre is a mean and needn't be a level. Weight in a distant band can pull a mark far out, and the centre too.", "The shares of the highest filled and the lowest empty state are means over any states that are degenerate with them. Those within 0.3 eV can differ, since a flatter band nearby can outweigh that state.", "The rest of the states lies in shells that aren't named, such as most elements' outer s, or in no orbital, as between the atoms. Most metals' empty p shells aren't projected on, so their neighbours' counts and shares take in part of that weight.", "The empty d shell of Ca is projected on for the shares, and not for the counts.", "The d shell of Ca is wide enough to take in part of the neighbours' states, so its weight in the filled states can be too high.", "The remaining notes are on the crystal's structure and ground state.", "The crystal's structure is within 0.1 Å of space group P2.", "In a wide-gap oxide of Ti, V, Nb, Ta, Mo or W, the gap in r²SCAN is typically 0 to 15% below the measured edge of absorption, by our tests."], "values": {"filled_shells": {"Ti 3d": {"electrons_per_atom": 1.9, "centre_eV": -3.05, "lower_mark_eV": -4.9, "upper_mark_eV": -1.1}, "Ge 4s": {"electrons_per_atom": 0.5, "centre_eV": -6.9, "lower_mark_eV": -7.0, "upper_mark_eV": -5.8}, "Ge 4p": {"electrons_per_atom": 1.0, "centre_eV": -4.04, "lower_mark_eV": -4.7, "upper_mark_eV": -2.2}, "Si 3p": {"electrons_per_atom": 0.9, "centre_eV": -4.03, "lower_mark_eV": -4.7, "upper_mark_eV": -2.0}, "O 2p": {"electrons_per_atom": 5.1, "centre_eV": -2.26, "lower_mark_eV": -4.8, "upper_mark_eV": -0.5}}, "shares_within_0.3_eV_of_the_valence_band_top_percent": {"O 2p": 94, "Ti 3d": 3, "Ca 3d": 1, "the rest": 2}, "shares_within_0.3_eV_of_the_conduction_band_bottom_percent": {"Ti 3d": 87, "O 2p": 8, "Si 3p": 1, "Ca 3d": 1, "the rest": 2}, "shares_of_the_highest_filled_state_percent": {"O 2p": 95, "Ti 3d": 2, "Ca 3d": 1, "the rest": 2}, "shares_of_the_lowest_empty_state_percent": {"Ti 3d": 88, "O 2p": 6, "Ge 4s": 1, "Ca 3d": 1, "the rest": 3}}, "structure": {"cell": {"a": 6.599, "b": 7.066, "c": 8.742, "alpha": 90.02, "beta": 89.99, "gamma": 113.81}, "sites": [["Ca", "1a", 0, 0, 0], ["Ca", "1a", -0.0002, 0.5005, 0.6539], ["Ca", "1a", 0.5004, 0.9967, 0.4959], ["Ca", "1a", 0.5003, 0.497, 0.1569], ["Ti", "1a", -0.0013, 0.2523, 0.3237], ["Ti", "1a", 0.0009, 0.7489, 0.3231], ["Ti", "1a", 0.4978, 0.7426, 0.8293], ["Ti", "1a", 0.5023, 0.246, 0.8262], ["Ge", "1a", 0.0004, 0.9999, 0.6447], ["Si", "1a", 0.0001, 0.4996, 0.0062], ["Si", "1a", 0.4997, 0.4988, 0.508], ["Si", "1a", 0.4998, 0.9988, 0.1447], ["O", "1a", -0.0003, 0.4995, 0.3937], ["O", "1a", -0.0003, 0.9994, 0.2588], ["O", "1a", 0.0999, 0.3663, 0.113], ["O", "1a", 0.1097, 0.8569, 0.5345], ["O", "1a", 0.1848, 0.6587, 0.8908], ["O", "1a", 0.1896, 0.1731, 0.7719], ["O", "1a", 0.3129, 0.3405, 0.3923], ["O", "1a", 0.3143, 0.8393, 0.2599], ["O", "1a", 0.3997, 0.1322, 0.0392], ["O", "1a", 0.4007, 0.6324, 0.6149], ["O", "1a", 0.4995, 0.4993, 0.8994], ["O", "1a", 0.4998, 0.9994, 0.7568], ["O", "1a", 0.5988, 0.365, 0.6143], ["O", "1a", 0.6004, 0.8656, 0.0396], ["O", "1a", 0.6849, 0.1588, 0.26], ["O", "1a", 0.6863, 0.6581, 0.3927], ["O", "1a", 0.8111, 0.8263, 0.7714], ["O", "1a", 0.815, 0.3409, 0.8907], ["O", "1a", 0.8907, 0.1426, 0.5347], ["O", "1a", 0.8998, 0.6325, 0.1131]], "relaxed_in": "r²SCAN", "starting_structure": "a calculated one from the Materials Project"}, "ground_state": {"method": "r²SCAN", "program": "our DFT code", "energy_above_hull_meV_per_atom": 1, "magnetic_order": "none"}, "run_times": {"this_property": ["Our DFT code, r²SCAN single point with density of states, 2 runs (32 atoms, 48 k-points, 567-point k-mesh for the density of states): 4.2 to 4.4 min each on 16 vCPUs (AMD EPYC).", "Of these, the runs added for the analysis of the shells (methods run: r²SCAN) used 67 vCPU-minutes.", "Of these, the runs added for the analysis of the band edges (methods run: r²SCAN) used 70 vCPU-minutes.", "A calculation may also rest on runs that weren't added for it."]}}